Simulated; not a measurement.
{"formula": "Y6PdSb2", "space_group": "P-62m", "property": "orbital make-up of the electronic states", "method": {"name": "r²SCAN+rVV10, with Löwdin's projections of the states", "program": "our DFT code", "known_error": "In our tests on 61 crystals, our DFT code and VASP agreed within 0.05 eV on a centre and 1 point on a share nine times in ten, but another choice of orbitals often changes a share by 10 to 60% of itself, and typically moves a centre by 0.1 eV, or by 0.3 for an early metal's d and 0.7 for a metal's p."}, "notes": ["Our DFT code projects the states on free atoms' orbitals, made orthogonal by Löwdin's method, and our own script averages over energy, so counts and shares are approximate.", "A shell's centre is the mean energy of the middle 80% of its filled states, over all its element's atoms, and its marks are the means around their 10% and 90% points. Its count includes its share of the bonds, so a formally empty shell has one too.", "Energies are from the Fermi level, and states are counted down to −12 eV, or −17 for Y 4d, Sb 5s and Sb 5p. A shell may have gaps between its marks, so its centre is a mean and needn't be a level. Weight in a distant band can pull a mark far out, and the centre too.", "Densities of states are of both spins, and are converged to about 5%, except beside narrow peaks and in dips. Those at the Fermi level are averaged over about 0.1 eV, so beside a steep edge they take in its tail.", "The rest of the states lies in shells that aren't named, such as most elements' outer s, or in no orbital, as between the atoms. Most metals' empty p shells aren't projected on, so their neighbours' counts and shares take in part of that weight.", "The d shell of Y is wide enough to take in part of the neighbours' states, so its weight in the filled states and at the Fermi level can be too high.", "These states are calculated without spin–orbit coupling, which would split Sb 5p.", "The remaining notes are on the crystal's structure and ground state.", "r²SCAN+rVV10 can give a metal moments that are too large, or that the real one lacks, and can choose the wrong order."], "structure": {"cell": {"a": 8.314, "c": 4.117}, "sites": [["Y", "3f", 0.4068, 0, 0], ["Y", "3g", 0.7558, 0, 0.5], ["Pd", "1a", 0, 0, 0], ["Sb", "2d", "1/3", "2/3", 0.5]], "relaxed_in": "r²SCAN+rVV10", "starting_structure": "a calculated one from the Alexandria database"}, "values": {"filled_shells": {"Y 4d": {"electrons_per_atom": 2.1, "centre_eV": -1.84, "lower_mark_eV": -4.9, "upper_mark_eV": -0.3}, "Pd 4d": {"electrons_per_atom": 9.2, "centre_eV": -3.58, "lower_mark_eV": -4.0, "upper_mark_eV": -3.2}, "Sb 5s": {"electrons_per_atom": 1.5, "centre_eV": -9.94, "lower_mark_eV": -10.3, "upper_mark_eV": -8.7}, "Sb 5p": {"electrons_per_atom": 3.8, "centre_eV": -3.23, "lower_mark_eV": -4.4, "upper_mark_eV": -1.6}}, "states_at_the_fermi_level_per_eV_per_atom": 0.62, "mean_states_per_eV_per_atom_in_ranges_from_the_fermi_level": {"−1.5 to 0 eV": 0.7, "−0.3 to 0 eV": 0.52, "0 to 0.3 eV": 0.92, "0 to 1.5 eV": 0.88}, "shares_at_the_fermi_level_percent": {"Y 4d": 82, "Sb 5p": 3, "Pd 4d": 2, "the rest": 12}, "states_at_the_fermi_level_per_eV_per_atom_of_its_element": {"Y 4d": 0.76, "Pd 4d": 0.12, "Sb 5s": 0.014, "Sb 5p": 0.096}}, "ground_state": {"method": "r²SCAN+rVV10", "program": "our DFT code", "energy_above_hull_meV_per_atom": 0, "magnetic_order": "ferromagnetic"}, "notes_on_the_results": {"notes": ["Within 1.5 eV of the Fermi level the density of states, per eV and atom and averaged over about 0.1 eV, is highest (1.12) at +0.25 eV. Within 1.5 eV of the Fermi level it is lowest (0.44) at −0.30 eV."]}, "run_times": {"this_property": ["Our DFT code, r²SCAN+rVV10 single point with density of states (9 atoms, 225 k-points, 1,296-point k-mesh for the density of states, spin-polarised): 65 s on 16 vCPUs (AMD EPYC)."]}}